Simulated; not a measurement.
{"formula": "In2Si2O7", "space_group": "C2/m", "property": "barrier to an ion's migration", "of": {"ion": "In", "charge": 3, "mechanism": "vacancy", "path": "the easiest"}, "method": {"name": "HSE06 in a supercell, on paths from nudged elastic bands in the learned potential PET-MAD", "program": "The DFT code, with UPET 0.3.1 and ASE 3.30 for the paths", "known_error": "In our tests on 21 barriers of charged defects in insulators, nearly all of them vacancies, HSE06 missed the measured one by 0.16 eV on average and was too low in 17, where r²SCAN missed by 0.13 eV; none of those had a charge of over 2, for which supercells err more."}, "notes": ["The barrier is the least energy, above the lowest form of one isolated vacancy, at which the hops that were found join into an endless path. The energy to make the vacancy, its binding to other defects, and zero-point motion are left out.", "The potential's own values come from structures that the learned potential PET-MAD relaxed and DFT didn't. The potential was trained on r²SCAN, and has no notion of charge.", "HSE06 samples the supercell's whole zone with one special k-point.", "Within one search, any second potential only recalculates the energies, with no atom moved, and its figures aren't given here.", "Fixed settings of the search for hops, unless a run says otherwise: BFGS relaxes the defect's forms to 0.015 eV/Å or for 150 steps, whichever comes first. A band starts with 5 to 9 images between its ends, and has springs of 1 eV/Å² and the improved tangent. FIRE moves it to 0.3 eV/Å or for 25 steps, and then, with its top image climbing and looser limits for the others, to 0.04 eV/Å or for 80 steps. A band that passes a resting place is split there. A top image that hasn't settled is then moved on its own, by BFGS. A hop is given up if its ends relax to other places, if over 0.12 eV/Å is left on its top image, or if an atom jumps over 2.2 Å between images. In a larger cell BFGS relaxes each form and saddle to 0.01 eV/Å or for 110 steps, with a saddle kept from moving along its band. Any band still running 120 minutes into the search is stopped, and so is any relaxation at 180 minutes.", "Fixed settings of DFT's correction of a hop: it takes up to 10 quasi-Newton steps, which start from the potential's force constants and move no atom over 0.2 Å. They end once the next is predicted to change the energy by under 0.02 eV, or 0.06 after the last that is allowed, and that change is added. A saddle whose first forces reach 0.15 eV/Å (rms) is also tested by a step off it, if any step is left. HSE06 takes its own such steps after the semilocal functional's, from that one's geometry and force constants wherever it has settled the cell.", "The remaining notes are on the crystal's structure and ground state.", "The gap in r²SCAN is typically 20 to 30% too narrow, by our tests."], "caution": "Some of these results are doubtful; see the notes after them.", "structure": {"cell": {"a": 6.65, "b": 8.634, "c": 4.711, "beta": 102.82}, "sites": [["In", "4g", 0, 0.3078, 0], ["Si", "4i", 0.2201, 0, 0.4101], ["O", "2c", 0, 0, 0.5], ["O", "4i", 0.3897, 0, 0.7171], ["O", "8j", 0.2348, 0.1557, 0.2186]], "relaxed_in": "r²SCAN", "starting_structure": "a measured one from the Crystallography Open Database"}, "values": {"barrier_eV": 1.95, "path_crosses_the_crystal": "along a", "hops_calculated_in_DFT": [{"between": "two In sites", "length_Å": 3.47, "direction": "in the ab plane", "saddle_above_the_lowest_form_eV": 1.95}, {"between": "two In sites", "length_Å": 4.71, "direction": "along c", "saddle_above_the_lowest_form_eV": 2.15}], "energy_above_the_lowest_form_eV": {"the plain vacancy": 0.0, "the form that turned up along a path": 0.02}, "neighbours_of_the_moving_ion": {"at_the_limiting_saddle": "3 O at 1.93 to 2.13 Å, 1 more O at 2.36 Å and 2 Si at 2.84 to 3.12 Å", "nearest_other_atom_there": "O at 3.14 Å", "nearest_O_there_had_they_not_moved": "1.50 to 2.21 Å", "nearest_O_when_it_is_on_its_lattice_site": "6 at 2.12 to 2.25 Å"}, "by_the_learned_potential_alone": {"barrier_without_size_correction_eV": null, "energies_along_the_limiting_hop_without_size_correction_eV": [0.79, 1.11, 1.85, 2.6, 2.82, 2.55, 1.73, 1.06, 0.8], "limiting_hop_bows_by_Å": 0.8}}, "ground_state": {"method": "r²SCAN", "program": "dft", "energy_above_hull_meV_per_atom": 0, "magnetic_order": "none"}, "notes_on_the_results": {"notes": ["The supercell has 55 atoms and repeats every 8.6 Å, with the crystal's lattice held. The vacancy is made by removing In³⁺, against a uniform background charge, so no polaron goes with it. A real vacancy may take a lower charge than that. The lattice is r²SCAN's, and HSE06's own could give another barrier. The potential has no notion of charge, so its own energies may be those of another charge.", "As the potential relaxes it in this supercell, without DFT, the vacancy can rest in several forms. The lowest turned up only along one of the paths, and is on a single site. Another, which is 0.79 eV higher, is on a single site too, with the atoms round it relaxed differently.", "The barrier isn't corrected for the strain between the defect and its periodic copies, which is often worth 0.1 eV. The potential's correction, from a cell of 275 atoms (15.8 Å), wasn't applied, since the potential is too far from HSE06 here. By a sum over point charges, the charge's interaction with its copies makes the barrier too high by about 2.0 eV divided by the static permittivity, which wasn't calculated.", "For comparison, r²SCAN by the DFT code puts the limiting saddle 2.03 eV above the same form of the vacancy, in the same supercell, where HSE06 has 1.95.", "On the vacancy as r²SCAN had relaxed it, HSE06 found forces of 0.12 eV/Å (rms), and took 1 step, which moved atoms by up to 0.05 Å. On the saddle as r²SCAN had relaxed it, HSE06 found forces of 0.12 eV/Å (rms), and took 1 step, which moved atoms by up to 0.10 Å.", "HSE06's barrier was sought only for the easiest path. In the semilocal functional, the easiest path takes 2.03 eV, and joining hops into one network in all three directions takes 2.88 eV, by a calculation that rests partly on structures which only the potential relaxed.", "The potential's own barrier has no value, since the vacancy's forms shift against each other by 1.55 eV between supercells of 55 and 275 atoms. Taken as they stand, its energies give 2.82 eV in this supercell.", "The search follows a limited number of forms and hops, and can miss a lower path. Of 7 candidate hops, 4 were followed to a saddle."]}, "run_times": {"this_property": ["HSE06 single point, 10 runs: from 8 s (11 atoms, 24 k-points) to 23 s (54 atoms, 1 k-point, charged cell) on 16 vCPUs (AMD EPYC), summing to 3.2 min.", "r²SCAN single point, 32 runs: from 5 s (11 atoms, 24 k-points) to 13 s (54 atoms, 1 k-point, charged cell) on 4 vCPUs (AMD EPYC), summing to 5.1 min.", "The learned potential PET-MAD, relaxations and nudged elastic bands for a vacancy's hops (54 atoms, at least 4 paths, minima and saddles relaxed again with 274 atoms): 4.8 min on 16 vCPUs (Intel Xeon).", "The learned potential PET-MAD, finite-difference Hessian to precondition DFT's steps, 4 runs (54 atoms): 41 to 44 s each on 4 vCPUs (AMD EPYC), summing to 2.9 min.", "Together these used 2.7 vCPU-hours."]}}